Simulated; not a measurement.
{"formula": "Pd2NiAl", "space_group": "Fm-3m", "property": "optical response and colour of a metal", "method": {"name": "r²SCAN", "program": "dft", "known_error": "In our tests on 21 metals, its reflectance near 633 nm missed the measured one by 4 percentage points in the median, but by 19 to 28 in copper, TiN and AuAl₂, and in an earlier test by 38 in VN."}, "notes": ["The spectrum is that of independent particles, without local fields or spin–orbit coupling. The free electrons' damping isn't calculated, but taken as 0.1 eV. The transitions between bands are smeared by 0.1 eV, and their lifetimes, which would smooth peaks and dips, are left out.", "A reflectance is a flat surface's at normal incidence, and the colour is that of its mirror reflection in daylight. They and ε are means over polarisations. The film is free-standing and has that mean ε, and the sunlight is AM1.5G. The sphere is far smaller than the wavelength, and a value for a range is a mean over photon energy. The dip is the lowest clear local minimum from 390 to 750 nm, and its place is only rough.", "These are the figures of the magnetic order that is given, and can change much with that order. The plasma energy and colour can be far off if the moments are false. Its magnetic order, with its orbitals, has less symmetry than the structure, and so adds to any difference between polarisations. Domains, or warmth, would average that part out.", "The lowest plasmon is taken as the first energy at which ε₁ rises through zero with an ε₂ under 2, or under 5 if that zero is sharp. The strongest peak of energy loss can lie far higher. Over 8 eV ε₁ often grazes zero, so the plasmon can be many eV wide, and another zero could have counted. Its energy hasn't been tested against measurement."], "caution": "The crystal's structure or ground state is in some doubt; see the notes after the results.", "values": {"unscreened_plasma_energy_of_free_electrons_eV": 4.48, "least_unscreened_plasma_energy_over_polarisations_eV": 4.33, "lowest_plasmon_eV": 15.8, "interband_onset_eV": null, "reflectance_percent": {"450 nm": 54, "550 nm": 50, "633 nm": 45, "650 nm": 45}, "permittivity_at_633_nm": {"ε1": 1.9, "ε2": 13}, "dip_in_reflectance": {"wavelength_nm": 630, "reflectance_percent": 45}, "interband_ε2": {"0.5 eV": 100, "0.75 eV": 47, "1 eV": 28, "1.25 eV": 20, "1.5 eV": 14, "2 eV": 14, "3 eV": 12, "5 eV": 5.7}, "colour_CIELAB": {"L*": 76, "a*": -3, "b*": -4, "C*": 5}, "sunlight_absorbed_by_an_opaque_piece_percent": 40, "daylight_through_a_10_nm_film_percent": 27, "absorption_of_a_small_sphere_in_water_um2_per_um3": {"400 to 700 nm": 17, "700 to 1350 nm": 7.3}, "mean_interband_ε2_from_800_to_2500_nm": 37}, "structure": {"cell": {"a": 5.977}, "sites": [["Pd", "8c", 0.25, 0.25, 0.25], ["Ni", "4a", 0, 0, 0], ["Al", "4b", 0.5, 0.5, 0.5]], "relaxed_in": "r²SCAN", "starting_structure": "a calculated one from the Alexandria database"}, "ground_state": {"method": "r²SCAN", "program": "dft", "energy_above_hull_meV_per_atom": 91, "magnetic_order": "antiferromagnetic", "kind_of_order_is_decided_in_this_method": false}, "notes_on_the_results": {"notes": ["The free electrons' plasma energy is 4.48 eV (4.8 at 55° from b, 4.3 at 36° from b and 4.3 at 42° from c). The mean ε₁ first rises through zero at 1.86 eV, but with an ε₂ of 13 that is too damped to count as a plasmon. The lowest zero that is sharp, or has little loss, is the plasmon at 15.80 eV.", "Up to 8 eV, the mean ε₂ of the transitions between bands has local peaks of 17 at 2.4 eV and 6.0 at 5.2 eV. It is already over 1 at 0.3 eV, the lowest energy that is looked at, so no onset is given. A clear window, in which it stays under 1 just above the plasmon, is looked for only where the plasmon lies under 5 eV.", "Between 0.5 and 5 eV, a small sphere of it in water absorbs with its most prominent peak at 4.36 eV, where its cross-section for each volume is 72 μm² per μm³ and ε is −0.88 + 5.1i. The sphere's plasmon needs ε₁ near −3.5 and a small ε₂.", "The remaining notes are on the crystal's structure and ground state.", "The magnetic order is undecided, since the lowest states are too close to rank with confidence. DFT often gives a metal weak moments that the real one lacks, so this one's may not be real."]}, "run_times": {"this_property": ["r²SCAN single point with independent-particle optics (8 atoms, 2,048 k-points, 124 bands, k·p interpolation between the k-points, spin-polarised): 1.7 min on 16 vCPUs (Intel Xeon)."]}}